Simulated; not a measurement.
{"formula": "Ta6Cu8Be15", "space_group": "Fm-3m", "property": "relaxed structure and formation energy", "method": {"name": "r²SCAN", "program": "dft", "known_error": "On alloys and other crystals with few anions or none in our tests, it missed measured formation enthalpies by 0.05 eV per atom and volumes by 1.5% on average. Its competing phases and elements may have used any of our builds. Put on one zero, their energies agreed within 0.13 meV per atom in nine of ten, but about one magnetic run in fifty ended in another state."}, "notes": ["A learned potential took the relaxation's first steps, and DFT finished it. No distortion of lower symmetry was looked for, except any that an order of spins or orbitals brings, so the crystal may be unstable against one.", "The values with spin–orbit coupling rest on a further run, with no atom moved. All the others leave it out.", "The hull is built from a list of measured and predicted phases of these elements, in the same method. Most of those were relaxed by a learned potential and then loosely by DFT, which in a few left the potential's cell as it was.", "In our tests the cohesive energies of 22 transition metals missed by 0.4 eV per atom on average, and a compound carries its elements' errors in proportion.", "A label such as Be1 counts that element's sites, in the structure's order.", "The formation energy is relative to bcc Ta, fcc Cu and hcp Be.", "Our list of phases has no other structure of this formula, so none was compared."], "caution": "Some of these results are doubtful; see the notes after them.", "structure": {"cell": {"a": 10.759}, "sites": [["Ta", "24e", 0.3071, 0, 0], ["Cu", "32f", 0.1227, 0.1227, 0.1227], ["Be", "4a", 0, 0, 0], ["Be", "24d", 0, 0.25, 0.25], ["Be", "32f", 0.3271, 0.3271, 0.3271]], "relaxed_in": "r²SCAN", "before_relaxation": {"source": "a calculated one from the Materials Project", "space_group": "Fm-3m", "cell": {"a": 10.77}, "sites": [["Ta", "24e", 0.3077, 0, 0], ["Cu", "32f", 0.1228, 0.1228, 0.1228], ["Be", "4a", 0, 0, 0], ["Be", "24d", 0, 0.25, 0.25], ["Be", "32f", 0.3268, 0.3268, 0.3268]]}}, "values": {"formation_energy_eV_per_atom": -0.231, "energy_above_hull_meV_per_atom": 0, "cohesive_energy_eV_per_atom": 4.92, "band_gap_eV": 0.0, "states_at_fermi_level_per_eV_per_atom": 0.19, "unenhanced_sommerfeld_coefficient_mJ_per_K2_per_mol_of_atoms": 0.45, "density_g_per_cm3": 9.22, "volume_Å3_per_atom": 10.74, "magnetic_order": "none", "formation_energy_with_spin_orbit_eV_per_atom": -0.233, "band_gap_with_spin_orbit_eV": 0.0, "states_at_fermi_level_with_spin_orbit_per_eV_per_atom": 0.18, "dimensions_of_bonding": 3, "is_polar": false, "nearest_neighbours_Å": {"Be–Be": 2.2, "Cu–Be": 2.29, "Ta–Be": 2.64}, "neighbours": {"Ta": "8 Be (4 at 2.64 and 4 at 2.76 Å), 4 Cu at 2.72 Å and 4 Ta at 2.93 Å", "Cu": "7 Be (1 at 2.29, 3 at 2.33 and 3 at 2.34 Å), 3 Cu at 2.64 Å and 3 Ta at 2.72 Å", "Be1": "8 Cu at 2.29 Å [cube]", "Be2": "4 Be at 2.20 Å, 4 Cu at 2.34 Å and 4 Ta at 2.76 Å [icosahedron]", "Be3": "6 Be (3 at 2.20 and 3 at 2.35 Å), 3 Cu at 2.33 Å and 3 Ta at 2.64 Å [icosahedron]"}, "lowest_mixture_of_other_formulas": [{"formula": "TaBe3", "space_group": "R-3m", "share_of_atoms": 0.65, "formation_energy_eV_per_atom": -0.264, "structure_is_from": "the Materials Project"}, {"formula": "Cu", "share_of_atoms": 0.276}, {"formula": "Ta3Be2", "space_group": "P4/mbm", "share_of_atoms": 0.074, "formation_energy_eV_per_atom": -0.203, "structure_is_from": "the Materials Project"}], "energy_above_that_mixture_meV_per_atom": -45}, "notes_on_the_results": {"notes": ["The states at the Fermi level are averaged over about 0.1 eV. Its bands overlap so little that this average may be what gives it most of them, so they and the Sommerfeld coefficient are only rough.", "The relaxed crystal is itself among the listed phases, one from the Materials Project, and the Materials Project or the COD lists a sample in its space group.", "No lower state came from starting with parallel spins.", "It has no gap, as the valence and conduction bands overlap, by at least 0.19 eV.", "With spin–orbit coupling it has no gap, as the valence and conduction bands overlap by at least 0.23 eV. Without it there is none, as they overlap by at least 0.19 eV. The two overlaps come from different k-points, so a change in them needn't all be the coupling's.", "Its bands, in r²SCAN, touch or overlap only slightly, and that functional can close a real gap."]}, "run_times": {"relaxation_and_ground_state": ["The learned potential PET-MAD, first guess at the structure, which DFT may not use (29 atoms): 12 s on 4 vCPUs (AMD EPYC).", "r²SCAN single point, 5 runs (29 atoms): from 8 s (3×3×3 k-mesh, spin-polarised) to 21 s (7×7×7 k-mesh) on 4 vCPUs, summing to 70 s.", "r²SCAN relaxation (29 atoms, 5×5×5 k-mesh, 5 steps): 14 s on 4 vCPUs (Intel Xeon 6975P-C).", "r²SCAN single point with band energies, 2 runs (29 atoms, 5×5×5 k-mesh): 21 s (bands at 47 k-points) and 22 s (bands at 18 k-points) on 4 vCPUs (Intel Xeon 6975P-C).", "r²SCAN single point with band energies (29 atoms, 5×5×5 k-mesh, bands at 109 k-points): 3 s on one H100 GPU.", "r²SCAN single point with density of states (29 atoms, 4×4×4 k-mesh, 8×8×8 k-mesh for the density of states): 21 s on 4 vCPUs (AMD EPYC).", "r²SCAN+SOC single point with density of states (29 atoms, 4×4×4 k-mesh, 8×8×8 k-mesh for the density of states): 30 s on 16 vCPUs (AMD EPYC).", "r²SCAN+SOC single point with band energies (29 atoms, 4×4×4 k-mesh, bands at 9 k-points): 4 s on one H100 GPU.", "Together these used 19 vCPU-minutes and 7 s of an H100."]}}